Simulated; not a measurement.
{"material": "A free film of tetragonal (P4₂/nmc) ZrO2 with (101) faces, 6 layers of cations thick, at its crystal's own lattice, bare, doped with 1 × (1 Al for Zr and 1 interstitial H) in the cell", "series": ["A free film of a compound in the phase tetragonal (P4₂/nmc) with (101) faces, 6 layers of cations thick, at its crystal's own lattice, bare, doped with 1 × (1 Al for the host's cation and 1 interstitial H) in the cell. What changes is the compound.", "A free film of ZrO2, 6 layers of cations thick, with 4 in each, at its crystal's own lattice, doped with 1 × (1 Al for Zr and 1 interstitial H) in the cell. What changes is the phase and its face.", "A free film of tetragonal (P4₂/nmc) ZrO2 with (101) faces, 6 layers of cations thick, at its crystal's own lattice, bare, doped with 1 × (a dopant's neutral group) in the cell. What changes is the dopant.", "A free film of tetragonal (P4₂/nmc) ZrO2 with (101) faces, 6 layers of cations thick, at its crystal's own lattice, with both faces ended alike, doped with 1 × (1 Al for Zr and 1 interstitial H) in the cell. What changes is the ending."], "method": "Plane-wave PAW DFT in VASP 6.6.1, with static nuclei and a 600 eV cutoff, on a neutral periodic film of Zr23AlO48H with 14 Å of vacuum and a dipole correction. It was cut from the crystal's r²SCAN+rVV10 structure (indexed on a cell of 3.595, 3.595 and 5.204 Å at 90.0°, 90.0° and 90.0°), with a face of 7.189 × 7.275 Å at 60.4°. Energies are on a 1×2 k-mesh that is shifted off Γ. Levels are on a 2×2 one with Γ, which can miss a band's edge, and so are HSE06's energies, as differences from r²SCAN+rVV10's. One-shot HSE06 is HSE06's energy and levels on r²SCAN+rVV10's orbitals, without self-consistency. There is no vibrational energy, substrate or electrode. The cell has 24 cation sites, 4 in each layer, so the dopants aren't dilute. At each depth the learned potential PET-MAD, with an electrostatic term of ours, searched their sites and surroundings, from the undoped film's r²SCAN+rVV10 structure. The dopants stay in the named layers of cations, or for an anion beside them, and anything that only balances their charge may lie about a layer further. The middle is only 2 layers under a face's, so it isn't the bulk. It is both central layers, which dopants may share, so the sign of the vacuum's step there can depend on which the search took. r²SCAN+rVV10 relaxed the lowest few, with every atom free and steps from PET-MAD, and the other functionals' values are single points on the lowest that keeps the phase, or failing that the lowest. For the solution energy the undoped film takes up 1 cation of corundum and 0.5 H2O and gives off 1 cation of monoclinic ZrO2, with molecules as free ones at 0 K. By our own mark, a doped film keeps its phase if the bonds of the half of its cations that lie furthest from the dopants are, as vectors, within 0.16 Å of the undoped film's on average.", "known_errors": ["r²SCAN+rVV10's segregation energies, against 4 estimated from annealed surfaces (Y in ZrO2 and Al2O3, Ca in MgO and Mg in Al2O3): 143% off on average (our mark is 50%), and 3 are too large in size; 4 of 4 have the right sign. This missed our marks. Their trends across dopants, and the solution energies, are unchecked.", "The crystals' ionisation energies in HSE06, one-shot or self-consistent, against 9 from photoemission on oxides and GaN: 7% off on average (our mark is 10%), and 3 are too large in size; the changes between them are 71% off (mark 50%), and 24 of 27 go the right way. This missed our marks.", "A search with twice the effort, from another seed, found a lower form, by over 0.05 eV a cell, in 3 of 35 of the dopants' depths that keep their phase. The largest gain was 1.05 eV a cell, or 70% of their mean solution energy.", "In PBEsol, Quantum ESPRESSO's energies for each area differ from VASP's by 1.1% on average, in 82 of our bare films.", "On average over the 319 of our bare ZrO2 films that had both, one-shot HSE06 differs from self-consistent HSE06 by 0.2% in the energy for each area, +0.05 eV (+0.6%) in the ionisation energy and +0.12 eV (+2.4%) in the gap.", "A dopant's own empty level may be further off. One-shot gaps are wider than self-consistent ones by 10% in TiO2, 32% in CeO2, and within 5% of them in our other compounds that had both.", "A doped film often has several nearly tied forms, and which is lowest can change the vacuum's step by 1 eV, or as much as its whole size."], "doubts": ["Some of these results are doubtful; see the notes after them."], "thickness_at_the_crystal's_density_nm": 1.77, "segregation_energy_eV_per_Al": {"about": "The film's energy with the dopants there, over that with them in its middle.", "in the top layer": {"r²SCAN+rVV10": -1.584, "r²SCAN": -1.592, "PBEsol": -1.466, "LDA": -1.435, "one-shot HSE06": -1.677, "methods_agree_on_the_sign": "yes"}, "in the second layer": {"r²SCAN+rVV10": -0.508, "r²SCAN": -0.549, "PBEsol": -0.492, "LDA": -0.369, "one-shot HSE06": -0.554, "methods_agree_on_the_sign": "yes"}}, "about_the_edges": "Against the vacuum beside each face. The film's own edges are its last filled and first empty levels, wherever in the film they lie.", "the_undoped_film's_own_edges_eV": {"r²SCAN+rVV10": {"top": {"ionisation_energy": 7.14, "electron_affinity": 2.93}, "bottom": {"ionisation_energy": 7.14, "electron_affinity": 2.93}, "gap": 4.21}, "one-shot HSE06": {"top": {"ionisation_energy": 7.88, "electron_affinity": 2.45}, "bottom": {"ionisation_energy": 7.88, "electron_affinity": 2.45}, "gap": 5.44}}, "about_the_sites": "Coordinations are Hoppe's effective ones, with their weighted bond lengths, and charges are Bader's.", "with_the_dopants": {"in the top layer": {"search": "PET-MAD relaxed 579 starts, of which 9 left the phase, and r²SCAN+rVV10 relaxed 3. Of PET-MAD's starts, 4 came from the forms that like dopants or hosts take. The others ended +0.00 and +0.00 eV from this one.", "r²SCAN+rVV10_change_in_the_bonds_far_from_them_A": 0.03, "that_change_in_each_layer_from_the_top_A": [0.42, 0.15, 0.04, 0.02, 0.02, 0.06], "solution_energy_eV_per_Al": {"r²SCAN+rVV10": -0.315, "r²SCAN": -0.33, "PBEsol": -0.266, "LDA": -0.256, "one-shot HSE06": -0.305, "methods_agree_on_the_sign": "yes"}, "change_from_the_undoped_film_in_the_top's_vacuum_over_the_bottom's_eV": {"r²SCAN+rVV10": -0.45, "r²SCAN": -0.45, "PBEsol": -0.46, "LDA": -0.48}, "the_film's_own_edges_eV": {"r²SCAN+rVV10": {"top": {"ionisation_energy": 6.7, "electron_affinity": 2.44}, "bottom": {"ionisation_energy": 7.15, "electron_affinity": 2.89}, "gap": 4.26}, "one-shot HSE06": {"top": {"ionisation_energy": 7.45, "electron_affinity": 1.95}, "bottom": {"ionisation_energy": 7.9, "electron_affinity": 2.4}, "gap": 5.49}}, "r²SCAN+rVV10_sites": [{"what": "Al", "depth_under_the_top_layer_A": 0.41, "coordination": 4.7, "bond_A": 1.861, "bader_charge_e": 2.5}, {"what": "H", "depth_under_the_top_layer_A": -2.09, "distances_to_those_before_A": [4.26]}]}, "in the second layer": {"search": "PET-MAD relaxed 634 starts, of which 2 left the phase, and r²SCAN+rVV10 relaxed 3. Of PET-MAD's starts, 3 came from the forms that like dopants or hosts take. The others ended +0.15 and +0.15 eV from this one.", "r²SCAN+rVV10_change_in_the_bonds_far_from_them_A": 0.03, "that_change_in_each_layer_from_the_top_A": [0.5, 0.32, 0.11, 0.03, 0.02, 0.03], "solution_energy_eV_per_Al": {"r²SCAN+rVV10": 0.762, "r²SCAN": 0.713, "PBEsol": 0.708, "LDA": 0.809, "one-shot HSE06": 0.817, "methods_agree_on_the_sign": "yes"}, "change_from_the_undoped_film_in_the_top's_vacuum_over_the_bottom's_eV": {"r²SCAN+rVV10": -0.26, "r²SCAN": -0.25, "PBEsol": -0.24, "LDA": -0.25}, "the_film's_own_edges_eV": {"r²SCAN+rVV10": {"top": {"ionisation_energy": 6.9, "electron_affinity": 2.71}, "bottom": {"ionisation_energy": 7.16, "electron_affinity": 2.96}, "gap": 4.19}, "one-shot HSE06": {"top": {"ionisation_energy": 7.64, "electron_affinity": 2.23}, "bottom": {"ionisation_energy": 7.9, "electron_affinity": 2.49}, "gap": 5.41}}, "r²SCAN+rVV10_sites": [{"what": "Al", "depth_under_the_top_layer_A": 3.21, "coordination": 4.6, "bond_A": 1.852, "bader_charge_e": 2.5}, {"what": "H", "depth_under_the_top_layer_A": 1.74, "distances_to_those_before_A": [2.16]}]}, "in the middle": {"search": "PET-MAD relaxed 580 starts, of which 226 left the phase, and r²SCAN+rVV10 relaxed 4. Of PET-MAD's starts, 8 came from the forms that like dopants or hosts take. The others ended -0.19 (out of the phase), +0.02 and +0.02 eV from this one.", "r²SCAN+rVV10_change_in_the_bonds_far_from_them_A": 0.08, "that_change_in_each_layer_from_the_top_A": [0.14, 0.13, 0.28, 0.15, 0.05, 0.07], "solution_energy_eV_per_Al": {"r²SCAN+rVV10": 1.27, "r²SCAN": 1.262, "PBEsol": 1.2, "LDA": 1.178, "one-shot HSE06": 1.372, "methods_agree_on_the_sign": "yes"}, "change_from_the_undoped_film_in_the_top's_vacuum_over_the_bottom's_eV": {"r²SCAN+rVV10": -0.11, "r²SCAN": -0.11, "PBEsol": -0.1, "LDA": -0.1}, "the_film's_own_edges_eV": {"r²SCAN+rVV10": {"top": {"ionisation_energy": 7.03, "electron_affinity": 2.79}, "bottom": {"ionisation_energy": 7.15, "electron_affinity": 2.91}, "gap": 4.24}, "one-shot HSE06": {"top": {"ionisation_energy": 7.77, "electron_affinity": 2.3}, "bottom": {"ionisation_energy": 7.89, "electron_affinity": 2.42}, "gap": 5.47}}, "r²SCAN+rVV10_sites": [{"what": "Al", "depth_under_the_top_layer_A": 5.71, "coordination": 4.6, "bond_A": 1.863, "bader_charge_e": 2.5}, {"what": "H", "depth_under_the_top_layer_A": 6.86, "distances_to_those_before_A": [2.08]}]}}, "r²SCAN+rVV10_structure_with_the_dopants_in_the_top_layer": {"cell_A": [[7.189, 0.0, 0.0], [3.595, 6.325, 0.0], [0.0, 0.0, 31.6]], "fractional_positions": {"H": "0.4229 0.3961 0.7782", "O": "0.5195 0.3656 0.7547; 0.1583 0.3321 0.7502; 0.6288 0.7565 0.7345; 0.1053 0.7792 0.7286; 0.2522 0.9909 0.6970; 0.7400 0.0321 0.6950; 0.8360 0.3613 0.6933; 0.3003 0.4182 0.6843; 0.9194 0.6352 0.6529; 0.4630 0.6351 0.6526; 0.4652 0.0669 0.6410; 0.9799 0.0518 0.6396; 0.6099 0.2940 0.6046; 0.1050 0.2927 0.6037; 0.1533 0.7177 0.5949; 0.6446 0.7216 0.5943; 0.7821 0.9519 0.5580; 0.2804 0.9525 0.5564; 0.3148 0.3798 0.5473; 0.8119 0.3855 0.5464; 0.9501 0.6131 0.5102; 0.4472 0.6132 0.5101; 0.9831 0.0440 0.5007; 0.4877 0.0424 0.5006; 0.6207 0.2735 0.4633; 0.1190 0.2733 0.4633; 0.6536 0.7038 0.4541; 0.1521 0.7062 0.4540; 0.2885 0.9344 0.4167; 0.7880 0.9339 0.4166; 0.3221 0.3687 0.4073; 0.8226 0.3687 0.4070; 0.4593 0.5948 0.3696; 0.9602 0.5950 0.3695; 0.9892 0.0318 0.3611; 0.4886 0.0331 0.3608; 0.1246 0.2585 0.3221; 0.6253 0.2583 0.3221; 0.6592 0.6981 0.3140; 0.1594 0.6979 0.3139; 0.2992 0.9210 0.2776; 0.7986 0.9209 0.2776; 0.3252 0.3570 0.2697; 0.8247 0.3578 0.2695; 0.9649 0.5826 0.2284; 0.4645 0.5827 0.2284; 0.9983 0.0297 0.2219; 0.4987 0.0295 0.2218", "Zr": "0.9619 0.5851 0.7183; 0.4333 0.6366 0.7159; 0.4328 0.1305 0.7146; 0.7939 0.4243 0.6272; 0.7805 0.9278 0.6238; 0.2970 0.9235 0.6209; 0.2920 0.4224 0.6203; 0.6338 0.2462 0.5289; 0.6324 0.7456 0.5289; 0.1309 0.7487 0.5288; 0.1270 0.2502 0.5285; 0.4700 0.5700 0.4356; 0.4695 0.0721 0.4353; 0.9702 0.5705 0.4353; 0.9687 0.0725 0.4348; 0.3083 0.8939 0.3427; 0.8078 0.8942 0.3426; 0.3042 0.3997 0.3410; 0.8039 0.4001 0.3409; 0.1410 0.2177 0.2517; 0.6413 0.2175 0.2516; 0.1412 0.7325 0.2479; 0.6410 0.7328 0.2479", "Al": "0.9700 0.0645 0.6992"}}, "notes_on_the_results": {"doubts": ["The film with the dopants in the middle is only metastable. Another, in which the bonds far from them change by 0.45 Å, lies 0.19 eV a cell lower in r²SCAN+rVV10. No barrier towards the lower film was calculated, so this one may only rest on a shoulder on the way there.", "The undoped film may have such a lower form too, whether or not its own record has found one, so this doesn't show that the dopants cause it."]}, "run_times": ["a crystal's r²SCAN+rVV10 relaxation in VASP, with steps from PET-MAD, 2 runs (12 atoms): 274 to 305 s each on 16 vCPUs (AMD EPYC).", "a search of the faces with the learned potential PET-MAD, 2 runs (72 atoms): 197 to 273 s each on 16 vCPUs (Intel Xeon).", "a film's r²SCAN+rVV10 relaxation in VASP, with steps from PET-MAD, 11 runs (72 to 73 atoms): 1,029 to 2,497 s each on 16 vCPUs (AMD EPYC, Intel Xeon).", "a search of the dopants' sites with the learned potential PET-MAD, 12 runs (73 atoms): 308 to 1,885 s each on 32 vCPUs (AMD EPYC, Intel Xeon).", "a search of the dopants' sites with the learned potential PET-MAD, 7 runs (73 atoms): 40 to 183 s each on 8 vCPUs (AMD EPYC, Intel Xeon).", "a film's single points in VASP, in r²SCAN+rVV10, r²SCAN, PBEsol and the LDA, with Bader's charges by critic2, 4 runs (72 to 73 atoms): 1,569 to 1,848 s each on 16 vCPUs (AMD EPYC, Intel Xeon).", "a film's one-shot HSE06 single point in VASP, after one in r²SCAN+rVV10, 4 runs (72 to 73 atoms): 930 to 1,350 s each on 32 vCPUs (AMD EPYC).", "a crystal's single points in VASP, in r²SCAN+rVV10, r²SCAN, PBEsol and the LDA, with Bader's charges by critic2, 2 runs (10 to 12 atoms): 263 to 283 s each on 8 vCPUs (AMD EPYC).", "a crystal's one-shot HSE06 single point in VASP, after one in r²SCAN+rVV10, 3 runs (10 to 12 atoms): 153 to 312 s each on 8 vCPUs (AMD EPYC).", "a crystal's r²SCAN+rVV10 relaxation in VASP, with steps from PET-MAD (10 atoms): 385 s on 8 vCPUs (AMD EPYC).", "a crystal's single points in VASP, in r²SCAN+rVV10, r²SCAN, PBEsol and the LDA, with Bader's charges by critic2 (12 atoms): 179 s on 16 vCPUs (AMD EPYC).", "a molecule's r²SCAN+rVV10 relaxation in VASP, and its single points in the other functionals (3 atoms): 457 s on 16 vCPUs (AMD EPYC)."]}